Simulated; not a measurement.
{"formula": "C10H12O2", "space_group": "P-1", "property": "orbital make-up of the electronic states", "method": {"name": "r²SCAN+rVV10, with Löwdin's projections of the states", "program": "our DFT code", "known_error": "In our tests on 61 crystals, our DFT code and VASP agreed within 0.05 eV on a centre and 1 point on a share nine times in ten, but another choice of orbitals often changes a share by 10 to 60% of itself, and typically moves a centre by 0.1 eV, or by 0.3 for an early metal's d and 0.7 for a metal's p."}, "notes": ["Our DFT code projects the states on free atoms' orbitals, made orthogonal by Löwdin's method, and our own script averages over energy, so counts and shares are approximate.", "A shell's centre is the mean energy of the middle 80% of its filled states, over all its element's atoms, and its marks are the means around their 10% and 90% points. Its count includes its share of the bonds, so a formally empty shell has one too.", "What a shell has below the lowest energy that is counted, as in the 2s bands of N, O and F, is left out, so its count can be short.", "Energies are from the valence-band top, and states are counted down to −12 eV. A shell may have gaps between its marks, so its centre is a mean and needn't be a level. Weight in a distant band can pull a mark far out, and the centre too.", "The shares of the highest filled and the lowest empty state are means over any states that are degenerate with them. Those within 0.3 eV can differ, since a flatter band nearby can outweigh that state.", "The rest of the states lies in shells that aren't named, such as most elements' outer s, or in no orbital, as between the atoms.", "The remaining notes are on the crystal's structure and ground state.", "In a crystal of molecules, the gap in r²SCAN+rVV10 was typically 35 to 45% narrower than by G₀W₀ in our tests."], "values": {"filled_shells": {"C 2p": {"electrons_per_atom": 2.9, "centre_eV": -3.64, "lower_mark_eV": -8.3, "upper_mark_eV": -0.5}, "H 1s": {"electrons_per_atom": 0.6, "centre_eV": -5.06, "lower_mark_eV": -9.2, "upper_mark_eV": -2.0}, "O 2p": {"electrons_per_atom": 4.7, "centre_eV": -3.39, "lower_mark_eV": -8.0, "upper_mark_eV": -0.5}}, "shares_within_0.3_eV_of_the_valence_band_top_percent": {"C 2p": 78, "O 2p": 16, "H 1s": 5, "the rest": 2}, "shares_within_0.3_eV_of_the_conduction_band_bottom_percent": {"C 2p": 71, "H 1s": 8, "O 2p": 3, "the rest": 18}, "shares_of_the_highest_filled_state_percent": {"C 2p": 79, "O 2p": 14, "H 1s": 6, "the rest": 2}, "shares_of_the_lowest_empty_state_percent": {"C 2p": 70, "H 1s": 9, "O 2p": 3, "the rest": 18}}, "structure": {"cell": {"a": 6.071, "b": 9.806, "c": 11.35, "alpha": 102.63, "beta": 92.68, "gamma": 93.86}, "sites": [["C", "2i", 0.0316, 0.4872, 0.129], ["C", "2i", 0.1577, 0.4024, 0.0266], ["C", "2i", 0.1689, 0.6142, 0.1901], ["C", "2i", 0.1684, 0.0672, 0.7777], ["C", "2i", 0.1892, 0.477, 0.9237], ["C", "2i", 0.2726, 0.9914, 0.8252], ["C", "2i", 0.2862, 0.4594, 0.5421], ["C", "2i", 0.2895, 0.7153, 0.2395], ["C", "2i", 0.297, 0.0969, 0.4906], ["C", "2i", 0.3117, 0.9042, 0.0124], ["C", "2i", 0.3411, 0.608, 0.5261], ["C", "2i", 0.3517, 0.2116, 0.4747], ["C", "2i", 0.3543, 0.0464, 0.0988], ["C", "2i", 0.3997, 0.9028, 0.8875], ["C", "2i", 0.4083, 0.3524, 0.4551], ["H", "2i", 0.0604, 0.3024, 0.9929], ["H", "2i", 0.0747, 0.134, 0.7359], ["H", "2i", 0.1111, 0.3896, 0.2617], ["H", "2i", 0.1088, 0.4306, 0.5271], ["H", "2i", 0.1344, 0.8734, 1.002], ["H", "2i", 0.237, 0.7148, 0.8116], ["H", "2i", 0.276, 0.4134, 0.8517], ["H", "2i", 0.2553, 0.6828, 0.5905], ["H", "2i", 0.2543, -0.0045, 0.5063], ["H", "2i", 0.2898, 0.5762, 0.9561], ["H", "2i", 0.2667, 0.1251, 0.0645], ["H", "2i", 0.3173, 0.3801, 0.0638], ["H", "2i", 0.2869, 0.6169, 0.4352], ["H", "2i", 0.2945, 0.0435, 0.1876], ["H", "2i", 0.3331, 0.4518, 0.6344], ["H", "2i", 0.3986, 0.8033, 0.2841], ["H", "2i", 0.3939, 0.8245, 0.0481], ["H", "2i", 0.4355, 0.3061, 0.2777], ["O", "2i", 0.023, 0.5954, 0.7855], ["O", "2i", 0.3346, 0.3574, 0.3342], ["O", "2i", 0.3876, 0.7622, 0.8182]], "relaxed_in": "r²SCAN+rVV10", "starting_structure": "a measured one from the Crystallography Open Database"}, "ground_state": {"method": "r²SCAN+rVV10", "program": "our DFT code", "energy_above_hull_meV_per_atom": 311, "magnetic_order": "none"}, "notes_on_the_results": {"notes": ["The remaining notes are on the crystal's structure and ground state.", "Its volume ends 6% smaller than in the measured structure from which it began. The calculation leaves out thermal and zero-point expansion."]}, "run_times": {"this_property": ["Our DFT code, r²SCAN+rVV10 single point with density of states (72 atoms, 36 k-points, 270-point k-mesh for the density of states): 99 s on 16 vCPUs (AMD EPYC)."]}}